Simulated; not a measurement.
{"formula": "ZrTi2In5", "space_group": "I4/mmm", "property": "plasma frequency and Fermi velocity", "method": {"name": "r²SCAN", "program": "The DFT code and BoltzTraP2 26.3.1", "known_error": "In our tests on 28 metals, its plasma frequencies missed the measured ones by 13% in the median and were mostly too high, most of all in the magnets Fe and FeSn, at 1.7 and 2.6 times the measured."}, "notes": ["BoltzTraP2 interpolated the bands from 180 irreducible k-points. The sums over the Fermi surface are at 300 K, without spin–orbit coupling. The plasma frequency is Drude's, unscreened. All electrons are taken to have one mean free path λ, which isn't calculated. Correlations that make electrons heavier are left out.", "These are the figures of the magnetic order that is given, and can change much with that order."], "caution": "The crystal's structure or ground state is in some doubt; see the notes after the results.", "values": {"plasma_frequency_eV": 3.27, "rms_fermi_velocity_1e5_m_per_s": 4.36, "resistivity_times_mean_free_path_1e-16_ohm_m2": 21.1, "lowest_plasma_frequency_eV": 2.22, "highest_plasma_frequency_eV": 3.68, "resistivity_times_mean_free_path_along_best_axis_1e-16_ohm_m2": 16.7, "resistivity_times_mean_free_path_along_worst_axis_1e-16_ohm_m2": 45.2}, "structure": {"cell": {"a": 4.286, "c": 17.932}, "sites": [["Zr", "2a", 0, 0, 0], ["Ti", "4e", 0, 0, 0.2446], ["In", "2b", 0, 0, 0.5], ["In", "8g", 0, 0.5, 0.1343]], "relaxed_in": "r²SCAN", "starting_structure": "a calculated one from the Alexandria database"}, "ground_state": {"method": "r²SCAN", "program": "dft", "energy_above_hull_meV_per_atom": 10, "magnetic_order": "antiferromagnetic", "kind_of_order_is_decided_in_this_method": false}, "notes_on_the_results": {"notes": ["The plasma frequency is 3.68 eV in the ab plane and 2.22 along c, with a root mean square of 3.27. On their own k-mesh, these sums have 0.44 states per eV and atom at the Fermi level.", "The resistivity times λ is 16.7 × 10⁻¹⁶ Ω m² in the ab plane and 45.2 along c, with a harmonic mean of 21.1.", "The remaining notes are on the crystal's structure and ground state.", "The magnetic order is undecided, since the lowest states are too close to rank with confidence. Only some starts reach its moments, and DFT often gives such a metal moments that the real one lacks, so this one's may not be real."]}, "run_times": {"this_property": ["r²SCAN single point with band energies, 5 runs (16 atoms, 288 k-points, spin-polarised): from 29 s (bands at 40 k-points) to 78 s (bands at 320 k-points) on 16 vCPUs (AMD EPYC), summing to 4.5 min.", "BoltzTraP2, band interpolation and Boltzmann transport, 3 runs (16 atoms, 16 bands): from 4 s (40 irreducible k-points) to 6 s (180 irreducible k-points) on 4 vCPUs (Intel Xeon), summing to 15 s.", "Together these used 73 vCPU-minutes."]}}